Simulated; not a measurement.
{"formula": "La3Co3Zn", "space_group": "Cmcm", "property": "electric field gradients and quadrupole couplings", "method": {"name": "r²SCAN", "program": "dft", "known_error": "In our tests on 74 crystals, none a known magnet or with a U, 83 quadrupole couplings lay typically 10% from the measured ones, but small ones can be far off, and in four salts with nearly degenerate d orbitals Fe's Mössbauer splittings were mostly 1.6 to 3 times too large."}, "notes": ["The gradients are for atoms at rest. Vzz is the tensor's principal value of largest size. A coupling is the size of eQVzz/h, for the isotope's tabulated quadrupole moment Q (Stone, IAEA, INDC(NDS)-0833, 2021). A site's number counts its element's sites in the structure's order.", "The gradients are those of the magnetic state, whose order, uneven filling of the orbitals or slight distortion can give a site a gradient or an asymmetry that the structure's symmetry forbids. Where it makes a site's atoms differ, the largest is given. An NQR line leaves out the hyperfine field of that order, which would split it.", "The remaining notes are on the crystal's structure and ground state.", "r²SCAN puts the magnetic metals Cr, Fe and Co too low in energy beside many of their compounds, so one that has been made can seem unstable, most of all where that element is among its competing phases.", "r²SCAN can give a metal moments that are too large, or that the real one lacks, and can choose the wrong order."], "caution": "Some of these results are doubtful; see the notes after them.", "values": {"sites": {"La1": {"Vzz_1e21_V_per_m2": 6.25, "asymmetry": 0.83, "isotope": "139La", "quadrupole_coupling_size_MHz": 31.1, "highest_NQR_line_MHz": 6.18}, "La2": {"Vzz_1e21_V_per_m2": 14.6, "asymmetry": 0.43, "isotope": "139La", "quadrupole_coupling_size_MHz": 72.5, "highest_NQR_line_MHz": 15.2}, "Co1": {"Vzz_1e21_V_per_m2": -0.95, "asymmetry": 0.12, "Vzz_axis": "along b", "isotope": "59Co", "quadrupole_coupling_size_MHz": 9.65, "highest_NQR_line_MHz": 2.07}, "Co2": {"Vzz_1e21_V_per_m2": 2.41, "asymmetry": 0.81, "Vzz_axis": "at 17° to its shortest bond (to Co)", "isotope": "59Co", "quadrupole_coupling_size_MHz": 24.5, "highest_NQR_line_MHz": 4.89}, "Zn": {"Vzz_1e21_V_per_m2": -6.65, "asymmetry": 0.42, "isotope": "67Zn", "quadrupole_coupling_size_MHz": 19.6, "highest_NQR_line_MHz": 5.7}}}, "structure": {"cell": {"a": 4.429, "b": 10.829, "c": 12.631}, "sites": [["La", "4c", 0, -0.0252, 0.25], ["La", "8f", 0, 0.2646, 0.1053], ["Co", "4c", 0, 0.6496, 0.25], ["Co", "8f", 0, 0.4388, 0.5822], ["Zn", "4a", 0, 0, 0]], "relaxed_in": "r²SCAN", "starting_structure": "a calculated one from the Alexandria database"}, "ground_state": {"method": "r²SCAN", "program": "dft", "energy_above_hull_meV_per_atom": 77, "magnetic_order": "antiferromagnetic"}, "notes_on_the_results": {"notes": ["By Löwdin's projections, Co1's d orbitals hold 7.81 electrons, and dxy + dx²−y² − (dxz + dyz)/2 − dz² is −0.08, with z along the axis of Vzz; Co2's d orbitals hold 7.85 electrons, and dxy + dx²−y² − (dxz + dyz)/2 − dz² is +0.22, with z along the axis of Vzz. These counts move charge from anions to cations, so they compare only between sites with like neighbours, and to about 0.03 electron. A positive imbalance makes Vzz more positive, but uneven p orbitals, which aren't counted, often outweigh it.", "At La1, La2 and Zn, a coarser mesh of k-points may change the gradient by up to a quarter, or by 0.04 × 10²¹ V/m² where it is small.", "Where the asymmetry is near 1, Vzz's sign and axis say little.", "The remaining notes are on the crystal's structure and ground state.", "The crystal's relaxation moved far from the starting structure."]}, "run_times": {"this_property": ["r²SCAN single point with electric field gradients, 2 runs (28 atoms, spin-polarised): 84 s (96 k-points) and 1.8 min (160 k-points) on 16 vCPUs (AMD EPYC).", "r²SCAN single point (28 atoms, 144 k-points, spin-polarised): 3.1 min on 16 vCPUs (AMD EPYC).", "Together these used 1.7 vCPU-hours."]}}